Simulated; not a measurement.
{"formula": "InI", "space_group": "Cmcm", "property": "the gap and the moments in HISS, a hybrid with two range separations", "method": {"name": "a middle-range hybrid, starting from the crystal as relaxed in r²SCAN+rVV10", "program": "dft", "run_in": "HISS", "in_general": "HISS has exact exchange only at middle range (Lucero et al., 2012). Spin–orbit coupling and zero-point motion are left out. Allowing for those, in our tests it usually beat HSE06 in main-group semiconductors above 1.5 eV (tetrahedral ones mostly within 0.3), copper and silver halides, and wide-gap ionic crystals, though there it stays too narrow. Narrower gaps were too wide, and transition-metal oxides' by up to 3 eV. The DFT code gives the levels and the moments, and our own scripts find the band edges among them.", "caveats": ["Spin–orbit coupling, which is left out, may narrow this gap. In our tests on 207 iodides, pooled over methods from PBE and r²SCAN to hybrids and G₀W₀, it took 0.2 eV off the gap in the median, and up to 0.5.", "The authors of HISS fitted its three parameters partly to the band gaps of a small set of solids, and this crystal may have been among them."]}, "notes": ["The DFT code calculated the crystal as relaxed in r²SCAN+rVV10, with no atom moved, in HISS, which has exact exchange only at middle range, on PBE: at most 36%, where two electrons are 0.8 Å apart, and none where they meet or are far apart."], "structure": {"cell": {"a": 4.831, "b": 12.653, "c": 4.711}, "sites": [["In", "4c", 0, 0.0995, 0.25], ["I", "4c", 0, 0.353, 0.25]], "relaxed_in": "r²SCAN+rVV10", "starting_structure": "a measured one from the Crystallography Open Database"}, "values": {"band_gap_by_HISS_in_eV": 1.53, "excess_of_the_least_direct_gap_over_the_band_gap_by_HISS_in_eV": 0.22}, "notes_on_the_results": {"notes": ["Band gap (HISS): 1.53 eV, indirect, from a point near k = (0.56, 0, 0) to a point near k = (0, 1, 0.32). The least direct gap is 1.75 eV, at a point near k = (0, 1, 0.32). Spin–orbit coupling, which is left out, may narrow this gap. In our tests on 207 iodides, pooled over methods from PBE and r²SCAN to hybrids and G₀W₀, it took 0.2 eV off the gap in the median, and up to 0.5. r²SCAN+rVV10's own gap is 1.23 eV, and its least direct gap is 1.40 eV. Here k is in the reciprocal axes of the conventional cell."]}, "run_times": {"this_calculation": ["HISS single point with band energies (4 atoms, 162 k-points, bands at 9 k-points): 2.9 min on 16 vCPUs (Intel Xeon)."]}}